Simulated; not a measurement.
{"formula": "SiO2", "space_group": "C222_1", "property": "refractive index and optical absorption", "method": {"name": "r²SCAN by independent particles, moved to HSE06's gap, without excitons, local fields, phonons or spin–orbit coupling", "program": "dft", "known_error": "In our tests on 54 crystals with direct gaps over 1.2 eV, it missed the refractive index measured below the gap by 3% on average, while Abbe numbers were about a quarter too high, and absorption near the edge was often only half the measured."}, "notes": ["The onsets share the error of HSE06's gap. In our tests on 19 crystals other than halides to which it gave over 6 eV, HSE06 missed the measured gap, mostly an edge of absorption, by 0.65 eV on average, and was usually too narrow.", "The remaining notes are on the crystal's structure and ground state.", "A crystal with this formula and space group has been made, but this one began from another, predicted structure, and needn't have the same arrangement of atoms.", "The gap in r²SCAN is typically 20 to 30% too narrow, by our tests."], "caution": "The crystal's structure or ground state is in some doubt; see the notes after the results.", "structure": {"cell": {"a": 4.934, "b": 8.811, "c": 8.219}, "sites": [["Si", "8c", 0.0892, 0.1639, 0.0629], ["O", "4a", 0.1905, 0, 0], ["O", "4b", 0, 0.1541, 0.25], ["O", "8c", 0.1635, 0.2174, 0.5478]], "relaxed_in": "r²SCAN", "starting_structure": "a calculated one from the Alexandria database"}, "values": {"refractive_index_at_long_wavelengths": 1.45, "electronic_permittivity": 2.11, "refractive_index_at_589_nm": 1.46, "birefringence_at_long_wavelengths": 0.004, "birefringence_at_589_nm": 0.004, "abbe_number": 90, "onset_of_direct_absorption_at_1_per_μm_eV": 9.21, "onset_above_band_gap_eV": 1.73, "onset_of_direct_absorption_at_10_per_μm_eV": 9.56, "direct_absorption_at_589_nm_per_μm": 0, "efficiency_of_an_ideal_solar_cell_0.5_μm_thick_by_direct_absorption_percent": 0.0}, "measured": ["Measured on SiO2 (α-quartz, P3121): electronic permittivity 2.4.", "Measured on SiO2 (amorphous): electronic permittivity 2.13.", "Measured on SiO2 (phase not stated): electronic permittivity 2.3 (square of refractive index).", "Measured on SiO2 (amorphous): refractive index 1.46 (glass).", "Measured on SiO2 (amorphous, fused quartz): refractive index 1.46 (visible).", "Measured on SiO2 (quartz): refractive index 1.544 (at 589 nm, single tabulated index).", "Measured: size of the birefringence 0.003 (α-tridymite, at 589 nm).", "Measured: size of the birefringence 0.004 (α-tridymite, at 589 nm)."], "ground_state": {"method": "r²SCAN", "program": "dft", "energy_above_hull_meV_per_atom": 9, "magnetic_order": "none"}, "notes_on_the_results": {"notes": ["Every transition is moved up by 1.16 eV, which makes the least direct gap 7.49 eV, as in HSE06. That is also its band gap, to within 0.02 eV.", "The transition across r²SCAN's least direct gap, at Γ, is forbidden or nearly so: its Kane energy 2|p|²/m is under 0.01 eV. The first transition at that point whose mean Kane energy is 1 eV or more lies 1.77 eV higher.", "Direct absorption that is under 1 per μm, but can still matter in a thick piece, begins at the least direct gap of 7.49 eV.", "The polarisations' onsets lie close together: their spread, from where one reaches 1 per μm to where all do, is 0.04 eV.", "Up to 14 eV, the mean ε₂, smoothed by 0.1 eV, has a peak of 2.8 at 12.2 eV.", "The remaining notes are on the crystal's structure and ground state.", "The crystal lies 9 meV per atom above another structure of this formula, a measured one (COD 9005017) in space group P3_221."]}, "run_times": {"this_property": ["HSE06 single point (12 atoms, 32 k-points): 9 s on 16 vCPUs (Intel Xeon).", "r²SCAN single point with independent-particle optics (12 atoms, 108 k-points, 73 bands, k·p interpolation between the k-points): 80 s on 4 vCPUs (Intel Xeon).", "r²SCAN single point with independent-particle optics (12 atoms, 108 k-points, 1 k-point for the optics, 26 empty bands): 24 s on 4 vCPUs (Intel Xeon).", "Together these used 9.3 vCPU-minutes."]}}